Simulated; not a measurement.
{"formula": "Y2Co2Sn", "space_group": "C2/c", "property": "plasma frequency and Fermi velocity", "method": {"name": "r²SCAN", "program": "The DFT code and BoltzTraP2 26.3.1", "known_error": "In our tests on 28 metals, its plasma frequencies missed the measured ones by 13% in the median and were mostly too high, most of all in the magnets Fe and FeSn, at 1.7 and 2.6 times the measured."}, "notes": ["BoltzTraP2 interpolated the bands from 1590 irreducible k-points. The sums over the Fermi surface are at 300 K, without spin–orbit coupling. The plasma frequency is Drude's, unscreened. All electrons are taken to have one mean free path λ, which isn't calculated. Correlations that make electrons heavier are left out.", "These are the figures of the magnetic order that is given, and can change much with that order.", "The remaining notes are on the crystal's structure and ground state.", "r²SCAN puts the magnetic metals Cr, Fe and Co too low in energy beside many of their compounds, so one that has been made can seem unstable, most of all where that element is among its competing phases.", "r²SCAN can give a metal moments that are too large, or that the real one lacks, and can choose the wrong order."], "values": {"plasma_frequency_eV": 1.91, "rms_fermi_velocity_1e5_m_per_s": 2.56, "resistivity_times_mean_free_path_1e-16_ohm_m2": 39.2, "lowest_plasma_frequency_eV": 1.79, "highest_plasma_frequency_eV": 2.01, "resistivity_times_mean_free_path_along_best_axis_1e-16_ohm_m2": 36.3, "resistivity_times_mean_free_path_along_worst_axis_1e-16_ohm_m2": 42.3}, "structure": {"cell": {"a": 9.717, "b": 5.559, "c": 7.734, "beta": 103.95}, "sites": [["Y", "8f", 0.1493, 0.1422, 0.1488], ["Co", "8f", 0.1517, 0.3489, 0.4996], ["Sn", "4e", 0, 0.6429, 0.25]], "relaxed_in": "r²SCAN", "starting_structure": "a calculated one from the Alexandria database"}, "ground_state": {"method": "r²SCAN", "program": "dft", "energy_above_hull_meV_per_atom": 136, "magnetic_order": "antiferromagnetic"}, "notes_on_the_results": {"notes": ["The plasma frequency is 2.01 eV at 7° from [101], 1.93 along b and 1.79 at 20° from [10−1], with a root mean square of 1.91. On their own k-mesh, these sums have 0.43 states per eV and atom at the Fermi level.", "The resistivity times λ is 36.3 × 10⁻¹⁶ Ω m² at 9° from the normal to the bc plane, 39.5 along b and 42.3 at 9° from c, with a harmonic mean of 39.2."]}, "run_times": {"this_property": ["r²SCAN single point with band energies, 7 runs (10 atoms, 450 k-points, spin-polarised): from 44 s (bands at 530 k-points) to 2.1 min (bands at 320 k-points) on 16 vCPUs, summing to 11 min.", "BoltzTraP2, band interpolation and Boltzmann transport, 3 runs (10 atoms, 10 bands): from 4 s (201 irreducible k-points) to 11 s (1,590 irreducible k-points) on 4 vCPUs (Intel Xeon), summing to 20 s.", "Together these used 3.0 vCPU-hours."]}}